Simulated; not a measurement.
{"formula": "V2Fe3Ge2", "space_group": "R3m", "property": "surface energy and band edges", "of": {"face": "(1 0 -1 1)", "terminations": ["half a plane of Ge, with Fe at 0.44 Å, V at 0.85 Å, Fe at 1.28 Å, Ge at 1.72 Å and Fe at 2.14 Å beneath it as cut", "half a plane of Ge, with V at 0.80 Å beneath it as cut"]}, "method": {"name": "r²SCAN on a slab, with HSE06 for the band edges that are marked so", "program": "dft", "known_error": "In our tests on ten faces, ionisation energies were on average 0.4 eV off in HSE06 and 0.8 in r²SCAN, and up to 1.1 and 1.7 too low (MgO), and seven faces' affinities 0.3 and 0.4 eV off on average, and up to 0.9 and 1.2; the surface energy is untested."}, "notes": ["The slab has no spin, so any moment that Fe would take up at the face is left out.", "The band edges given are the crystal's own.", "The surface stress is rough: in our test on one face of a metal, it went from 0.8 to 1.9 N/m with the mesh and the thickness.", "The cut leaves half of one plane on each side, and a face that ends in a whole plane can have very different values.", "The slab's two sides differ, so its energy and stress are their means, and any pair of numbers is in the order of the terminations.", "The slab is bare and stoichiometric. A learned potential (PET-OMat) chose its cut and starting positions, from which r²SCAN relaxed it, with its middle held. A reconstruction may have been missed.", "The remaining notes are on the crystal's structure and ground state.", "r²SCAN puts the magnetic metals Cr, Fe and Co too low in energy beside many of their compounds, so one that has been made can seem unstable, most of all where that element is among its competing phases.", "In an intermetallic compound, boride, carbide or silicide of a transition metal, the gap in r²SCAN can be too wide as well as too narrow."], "caution": "Some of these results are doubtful; see the notes after them.", "structure": {"cell": {"a": 3.95, "c": 19.142}, "sites": [["V", "3a", 0, 0, 0], ["V", "3a", 0, 0, 0.4904], ["Fe", "3a", 0, 0, 0.1226], ["Fe", "3a", 0, 0, 0.6177], ["Fe", "3a", 0, 0, 0.8707], ["Ge", "3a", 0, 0, 0.2522], ["Ge", "3a", 0, 0, 0.7414]], "relaxed_in": "r²SCAN", "starting_structure": "a calculated one from the Open Quantum Materials Database", "slab": {"atoms": 84, "thickness_A": 20.2, "surface_cell": {"a": 6.78, "b": 7.9, "gamma": 73.1}}}, "values": {"mean_surface_energy_J_per_m2": 2.75, "ionisation_energy_eV": [4.64, 4.42], "electron_affinity_eV": [4.18, 3.96], "ionisation_energy_hse06_eV": [4.96, 4.62], "electron_affinity_hse06_eV": [3.7, 3.37], "work_function_eV": [4.32, 4.1], "mean_tensile_surface_stress_averaged_over_directions_N_per_m": 2.4, "outer_atoms_move_out_from_slab_middle_A": [{"Ge": 0.01}, {"Ge": 0.0}]}, "ground_state": {"method": "r²SCAN", "program": "dft", "energy_above_hull_meV_per_atom": 86, "magnetic_order": "none"}, "notes_on_the_results": {"notes": ["The slab has no gap, because its faces have states of their own or charge passes between them. Moments or a larger reconstruction could open a gap and lower the energy.", "HSE06 was run on a mesh that is coarse for a slab with no gap, so its band edges are less sure.", "The cut breaks 19.5 V–Ge (2.69 to 2.92 Å), 17.6 Fe–Ge (2.36 to 2.48 Å) and 15.6 V–Fe (2.37 to 2.47 Å) bonds per nm², besides 7.8 Fe–Fe (2.75 to 2.76 Å) contacts, for the two new faces together.", "Another cut of this face gives 2.77 J/m², as the mean of its two sides."]}, "run_times": {"this_property": ["The learned potential PET-OMat, first guess at the structure, which DFT may not use (7 atoms): 11 s on 4 vCPUs (AMD EPYC).", "The learned potential PET-OMat, screening and relaxations of candidate slabs, 4 runs (at most 128 atoms): from 54 s (1 face) to 2.2 min (14 faces) on 16 vCPUs, summing to 5.1 min.", "r²SCAN single point, 13 runs: from 16 s (7 atoms, 384 k-points) to 2.1 min (7 atoms, 2,352 k-points) on 4 vCPUs, summing to 12 min.", "r²SCAN single point, 26 runs: from 18 s (21 atoms, 196 k-points, cell with vacuum) to 4.5 min (84 atoms, 56 k-points, cell with vacuum) on 16 vCPUs, summing to 49 min.", "r²SCAN relaxation in a fixed cell, 15 runs (cell with vacuum): from 26 s (28 atoms, 24 k-points, 7 steps) to 6.8 min (84 atoms, 30 k-points, 6 steps) on 16 vCPUs, summing to 34 min.", "HSE06 single point with band energies (7 atoms, 196 k-points, bands at 4 k-points): 28 s on 16 vCPUs (AMD EPYC).", "r²SCAN single point with band energies, 2 runs (7 atoms, bands at 1 k-point): 7 s (196 k-points) and 8 s (256 k-points) on 4 vCPUs (AMD EPYC).", "HSE06 single point, 5 runs (cell with vacuum): from 3.0 min (28 atoms, 18 k-points) to 5.5 min (56 atoms, 9 k-points) on 16 vCPUs (AMD EPYC), summing to 22 min.", "Together these used 30 vCPU-hours.", "These runs were for 6 cuts of its faces together."]}}